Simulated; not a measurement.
{"formula": "AgAlS2", "space_group": "I-42d", "property": "phonon spectrum", "method": {"name": "harmonic phonons by finite displacements in r²SCAN", "program": "The DFT code for the forces and phonopy 4.13 for the interpolation, with our own scripts for the force constants and sums", "known_error": "In our tests of r²SCAN on insulators without moments, the highest optical frequency at Γ, without any longitudinal shift, was typically 1.3% from the measured one (91 crystals) and the entropy at 298 K 1.2% (62), with nine in ten within about 6 and 4%, but one soft polar mode was 30% too low."}, "notes": ["The force constants are from frozen waves at 4 distinct wavevectors, on a superlattice that is at least 11 Å across.", "The LO–TO splitting is from Born charges and ε∞ found by perturbation theory with r²SCAN.", "The optical frequencies at Γ are without the shift of the longitudinal modes.", "The sums over the modes are given whether or not the crystal survives to each temperature, and leave out anharmonicity and thermal expansion.", "An instability between the calculated wavevectors could be missed, as could a weak one to a uniform strain.", "The Debye temperature is that of a Debye spectrum with the same mean frequency, and can lie far from the usual one, which rests on the sound waves.", "The dispersion's lines are in the reciprocal axes of the conventional cell, and run from Γ up to the wave that doubles the primitive cell. A point with * is interpolated, which is least sure for the lowest branches, and can make a real mode imaginary. At ζ = 0 the longitudinal modes have their shift for that direction.", "Wavevectors q are in the reciprocal axes of the conventional cell.", "The remaining notes are on the crystal's structure and ground state.", "r²SCAN puts Cu's and Ag's filled d levels too high, so such a compound's gap is typically 0.6 to 1.1 eV too narrow, and can close."], "values": {"has_imaginary_modes": false, "highest_frequency_cm-1": 492, "optical_frequencies_at_gamma_cm-1": [37, 37, 56, 76, 115, 115, 215, 215, 218, 218, 225, 240, 249, 293, 379, 415, 426, 426, 440, 441, 441], "highest_longitudinal_frequency_at_gamma_cm-1": 492, "frequencies_at_zone_boundary_cm-1": {"q = (1/2, 0, 1/2)": [35, 40, 50, 58, 64, 72, 110, 132, 162, 181, 191, 196, 211, 233, 241, 252, 300, 350, 420, 434, 440, 442, 460, 469], "q = (0, 0, 1)": [36, 36, 51, 51, 57, 57, 134, 134, 184, 184, 198, 198, 212, 212, 229, 229, 324, 324, 438, 438, 444, 444, 466, 466], "q = (1/2, 1/2, 0)": [40, 40, 49, 49, 54, 54, 125, 125, 170, 170, 200, 200, 216, 216, 245, 245, 330, 330, 438, 438, 439, 439, 455, 455]}, "dispersion_cm-1": {"(ζ, 0, 0)": {"ζ = 0": [0, 0, 0, 37, 37, 56, 76, 115, 118, 215, 215, 218, 224, 225, 240, 249, 293, 379, 415, 426, 431, 440, 441, 491], "ζ = 1/4*": [28, 33, 40, 47, 56, 65, 92, 119, 120, 195, 204, 210, 221, 236, 242, 252, 294, 368, 415, 431, 436, 439, 446, 485], "ζ = 1/2*": [38, 45, 48, 56, 65, 73, 120, 131, 145, 174, 192, 203, 218, 235, 241, 248, 302, 347, 422, 435, 441, 445, 452, 471], "ζ = 3/4*": [39, 45, 51, 53, 59, 64, 128, 136, 169, 182, 192, 203, 211, 220, 237, 237, 316, 330, 437, 439, 441, 452, 458, 460], "ζ = 1": [36, 36, 51, 51, 57, 57, 134, 134, 184, 184, 198, 198, 212, 212, 229, 229, 324, 324, 438, 438, 444, 444, 466, 466]}, "(ζ, ζ, 0)": {"ζ = 0": [0, 0, 0, 37, 37, 56, 76, 115, 118, 215, 215, 218, 224, 225, 240, 249, 293, 379, 415, 426, 431, 440, 441, 491], "ζ = 1/8*": [23, 24, 38, 41, 49, 58, 85, 117, 118, 207, 209, 213, 213, 239, 241, 251, 293, 373, 415, 432, 432, 439, 441, 488], "ζ = 1/4*": [35, 38, 43, 43, 63, 72, 108, 120, 130, 193, 197, 202, 210, 238, 245, 253, 299, 361, 419, 434, 439, 440, 444, 479], "ζ = 3/8*": [41, 42, 43, 47, 60, 64, 123, 124, 154, 179, 198, 201, 204, 230, 244, 250, 312, 347, 429, 437, 439, 441, 450, 465], "ζ = 1/2": [40, 40, 49, 49, 54, 54, 125, 125, 170, 170, 200, 200, 216, 216, 245, 245, 330, 330, 438, 438, 439, 439, 455, 455]}, "(0, 0, ζ)": {"ζ = 0": [0, 0, 0, 37, 37, 56, 76, 115, 115, 215, 215, 218, 218, 240, 243, 249, 293, 379, 415, 426, 426, 441, 441, 492], "ζ = 1/4*": [16, 16, 35, 40, 40, 55, 85, 116, 116, 213, 213, 216, 216, 239, 241, 245, 296, 369, 424, 429, 429, 441, 441, 490], "ζ = 1/2*": [28, 28, 47, 47, 48, 54, 114, 122, 122, 209, 209, 214, 214, 233, 235, 235, 303, 352, 434, 434, 440, 441, 441, 485], "ζ = 3/4*": [34, 34, 51, 52, 55, 55, 129, 129, 151, 201, 201, 212, 213, 213, 231, 231, 313, 337, 438, 438, 443, 443, 454, 477], "ζ = 1": [36, 36, 51, 51, 57, 57, 134, 134, 184, 184, 198, 198, 212, 212, 229, 229, 324, 324, 438, 438, 444, 444, 466, 466]}}, "density_of_states": {"bin_width_cm-1": 25, "percent_of_modes": [0, 13, 12, 0, 5, 5, 3, 7, 10, 9, 2, 1, 3, 3, 1, 0, 2, 16, 6, 1]}, "mean_frequency_cm-1": 230, "mean_frequency_by_element_cm-1": {"Ag": 68, "Al": 328, "S": 263}, "debye_temperature_of_the_mean_frequency_K": 442, "widest_gap_cm-1": 40, "branch_groups": [{"branches": 16, "range_cm-1": [0, 253], "kinetic_energy_percent": {"S": 48, "Ag": 37, "Al": 15}}, {"branches": 2, "range_cm-1": [293, 379], "kinetic_energy_percent": {"S": 90}}, {"branches": 6, "range_cm-1": [415, 492], "kinetic_energy_percent": {"Al": 57, "S": 43}}], "zero_point_energy_meV_per_atom": 42.8, "vibrational_free_energy_meV_per_atom": {"50 K": 42, "100 K": 37, "200 K": 19, "298 K": -9, "600 K": -134, "1000 K": -359}, "vibrational_entropy_J_per_K_mol_atoms": {"50 K": 5.2, "100 K": 11.9, "200 K": 23.0, "298 K": 31.2, "600 K": 47.4, "1000 K": 59.9}, "isochoric_heat_capacity_J_per_K_mol_atoms": {"50 K": 7.0, "100 K": 12.6, "200 K": 19.2, "298 K": 21.9, "600 K": 24.1, "1000 K": 24.6}, "isochoric_specific_heat_at_298_K_J_per_g_K": 0.44, "mean_on_site_force_constant_N_per_m": {"Ag": 44, "Al": 203, "S": 156}, "rms_displacement_along_one_axis_at_298_K_Å": {"Ag": 0.165, "Al": 0.101, "S": 0.111}, "rms_displacement_along_one_axis_at_0_K_Å": {"Ag": 0.055, "Al": 0.052, "S": 0.053}, "rms_displacement_by_axis_at_298_K_Å": {"Ag": {"c": 0.177, "perpendicular to c": 0.159}, "Al": {"c": 0.101, "perpendicular to c": 0.101}, "S": {"c": 0.118, "perpendicular to c": 0.107}}}, "structure": {"cell": {"a": 5.731, "c": 10.342}, "sites": [["Ag", "4a", 0, 0, 0], ["Al", "4b", 0, 0, 0.5], ["S", "8d", 0.2952, 0.25, 0.125]], "relaxed_in": "r²SCAN", "starting_structure": "a measured one from the Crystallography Open Database"}, "ground_state": {"method": "r²SCAN", "program": "dft", "energy_above_hull_meV_per_atom": 0, "magnetic_order": "none"}, "notes_on_the_results": {"notes": ["The zone's boundary is listed only where a wave doubles the cell. The softest mode there has 78% of its kinetic energy on Ag and 17% on S. Ag moves furthest."]}, "run_times": {"this_property": ["r²SCAN single point, 9 runs (8 atoms, 128 k-points): 10 to 20 s each on 4 vCPUs (AMD EPYC), summing to 2.1 min.", "r²SCAN single point, 23 runs (16 atoms, 64 k-points): 8 to 25 s each on 16 vCPUs, summing to 5.0 min.", "r²SCAN DFPT permittivity and Born charges with their ground state (8 atoms, 5×5×5 k-mesh, 6×6×6 k-mesh for the field's response in a reduced basis): 97 s on 16 vCPUs (Intel Xeon).", "phonopy, phonon spectrum and thermal properties from given force constants (8 atoms): 2 s on 4 vCPUs (AMD EPYC).", "phonopy, phonon density of states from given force constants (8 atoms): 1 s on 4 vCPUs (AMD EPYC).", "phonopy, phonon dispersion from given force constants (8 atoms): 1 s on 4 vCPUs (AMD EPYC).", "Together these used 1.9 vCPU-hours."]}}